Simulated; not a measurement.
{"series": "Rh(C2H4)* → Rh* + C2H4*, on the clean faces of conductors", "what_changes": "the face", "about": "These values are gathered from the members' own records, and the series may have further members that aren't given here. A pair of members is compared in the methods that have both. The methods disagree on it if two put it in opposite orders, each by more than any stated margin, and it's otherwise too close to tell if one is within that margin. Signs are counted likewise. A percentage is null where the mean size is within the margin. Agreement between methods doesn't show that they're right.", "quantities": [{"quantity": "the reaction's energy, in eV", "methods_and_checks": ["Plane-wave PAW DFT. rev-vdW-DF2 made the structures and vibrations, from starts that learned potentials proposed, and r²SCAN+rVV10, optB88-vdW and RPBE are single points on those structures. optB88-vdW is close kin to rev-vdW-DF2, so their agreement shows little, and RPBE has no dispersion, so it binds large fragments too weakly. A star marks what is adsorbed. Each fragment is alone in its cell on a clean face, where a film that grows is crowded and rough. Energies are electronic, with no zero-point energy unless they say so. Against 9 binding energies of H, O and small molecules on Ru, Rh and Ir, derived from measurements, the mean absolute error was 0.33 eV (29% of the mean size) in rev-vdW-DF2, 0.49 (43%) in r²SCAN+rVV10, 0.33 (29%) in optB88-vdW and 0.29 (25%) in RPBE. In rev-vdW-DF2, all of them were too strong. RPBE's error is mostly that of NH₃ and two alkanes, which it binds too weakly or not at all. In rev-vdW-DF2, 7 differences between them of over 0.2 eV (0.61 on average) were 25% off, and 100% had the right sign. So rev-vdW-DF2 missed our pass mark (0.2 eV and 25%, with differences under 50% off and 85% right in sign). Trends between faces are barely tested. No measured case had a halogen, a precursor or a large ligand, or was on Mo or a compound. In all 26 whole reactions that were checked against tabulated enthalpies (of metal halides, carbonyls and RuO₄), all four methods put the way from the gaseous precursor to the film too far uphill, by a mean 1.6 to 1.9 eV a molecule (47% to 57% of the mean size). Their spread doesn't show this error, and how it's shared among the steps is unknown."], "members": [{"member": "MnP-type RhSi(011)", "rev-vdW-DF2": 0.56, "r²SCAN+rVV10": 0.62, "optB88-vdW": 0.47}, {"member": "Rh(100)", "rev-vdW-DF2": 0.1, "r²SCAN+rVV10": 0.07, "optB88-vdW": 0.1, "RPBE": 0.33}, {"member": "Rh(111)", "rev-vdW-DF2": 0.35, "r²SCAN+rVV10": 0.32, "optB88-vdW": 0.35, "RPBE": 0.61}, {"member": "Rh(211)", "rev-vdW-DF2": -0.04, "r²SCAN+rVV10": -0.1, "optB88-vdW": -0.01, "RPBE": 0.11}, {"member": "RhAl(110)", "rev-vdW-DF2": 0.29, "r²SCAN+rVV10": 0.3, "optB88-vdW": 0.32, "RPBE": 0.41}]}, {"quantity": "the barrier, as the rise from the reactants to the highest of them, the top and the products, in eV", "methods_and_checks": ["Plane-wave PAW DFT. rev-vdW-DF2 made the structures and vibrations, from starts that learned potentials proposed, and r²SCAN+rVV10, optB88-vdW and RPBE are single points on those structures. optB88-vdW is close kin to rev-vdW-DF2, so their agreement shows little, and RPBE has no dispersion, so it binds large fragments too weakly. A star marks what is adsorbed. Each fragment is alone in its cell on a clean face, where a film that grows is crowded and rough. Energies are electronic, with no zero-point energy unless they say so. Against 15 barriers of small molecules on Ru, Rh, Ir and NiAl, derived from measurements (three are those of functionals that match molecular beams, one of them RPBE), the mean absolute error was 0.41 eV (46% of the mean size) in rev-vdW-DF2, 0.50 (55%) in r²SCAN+rVV10, 0.35 (39%) in optB88-vdW and 0.16 (18%) in RPBE. On average rev-vdW-DF2 put the 7 from the gas 0.56 eV (77%) too low, the 5 splittings on the surface 0.29 eV (31%) too low and the 3 recombinations 0.28 eV (22%) too high. In rev-vdW-DF2, 29 differences between them of over 0.2 eV (0.87 on average) were 58% off, and 86% had the right sign. So rev-vdW-DF2 missed our pass mark (0.2 eV and 25%, with differences under 50% off and 85% right in sign). RPBE met it. Trends between faces are barely tested. No measured case had a halogen, a precursor or a large ligand, or was on Mo or a silicide. In all 26 whole reactions that were checked against tabulated enthalpies (of metal halides, carbonyls and RuO₄), all four methods put the way from the gaseous precursor to the film too far uphill, by a mean 1.6 to 1.9 eV a molecule (47% to 57% of the mean size). Their spread doesn't show this error, and how it's shared among the steps is unknown."], "members": [{"member": "MnP-type RhSi(011)", "note": "The Rh–C distance is already 2.64 Å in the minimum before this saddle, which is past what counts as a bond.", "rev-vdW-DF2": 1.26, "r²SCAN+rVV10": 1.33, "optB88-vdW": 1.25, "RPBE": 1.34}, {"member": "Rh(100)", "note": "The Rh–C distance is already 2.63 Å in the minimum before this saddle, which is past what counts as a bond. ", "r²SCAN+rVV10": 0.32, "optB88-vdW": 0.38, "RPBE": 0.65}, {"member": "Rh(111)", "rev-vdW-DF2": 0.52, "r²SCAN+rVV10": 0.46, "optB88-vdW": 0.52, "RPBE": 0.83}, {"member": "Rh(211)", "note": "The saddle's mode hardly changes the reacting Rh–C distance, so it's mainly another motion, such as a turn, a slide or an approach to the slab.", "r²SCAN+rVV10": 0.49, "optB88-vdW": 0.52, "RPBE": 0.75}, {"member": "RhAl(110)", "rev-vdW-DF2": 0.63, "r²SCAN+rVV10": 0.64, "optB88-vdW": 0.69, "RPBE": 0.86}]}]}